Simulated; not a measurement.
{"formula": "Ba2AlBiAs", "space_group": "P2_1/m", "property": "optical response and colour of a metal", "method": {"name": "r²SCAN+rVV10", "program": "dft", "known_error": "In our tests on 21 metals, its reflectance near 633 nm missed the measured one by 4 percentage points in the median, but by 19 to 28 in copper, TiN and AuAl₂, and in an earlier test by 38 in VN."}, "notes": ["The spectrum is that of independent particles, without local fields or spin–orbit coupling. The free electrons' damping isn't calculated, but taken as 0.1 eV. The transitions between bands are smeared by 0.1 eV, and their lifetimes, which would smooth peaks and dips, are left out.", "A reflectance is a flat surface's at normal incidence, and the colour is that of its mirror reflection in daylight. They and ε are means over polarisations. The film is free-standing and has that mean ε, and the sunlight is AM1.5G. The sphere is far smaller than the wavelength, and a value for a range is a mean over photon energy. The dip is the lowest clear local minimum from 390 to 750 nm, and its place is only rough.", "The lowest plasmon is taken as the first energy at which ε₁ rises through zero with an ε₂ under 2, or under 5 if that zero is sharp. The strongest peak of energy loss can lie far higher. Over 8 eV ε₁ often grazes zero, so the plasmon can be many eV wide, and another zero could have counted. Its energy hasn't been tested against measurement."], "caution": "Some of these results are doubtful; see the notes after them.", "structure": {"cell": {"a": 7.767, "b": 4.693, "c": 10.407, "beta": 107.27}, "sites": [["Ba", "2e", 0.2114, 0.25, 0.3976], ["Ba", "2e", 0.2458, 0.25, 0.9803], ["Al", "2e", 0.5169, 0.25, 0.739], ["Bi", "2e", 0.6857, 0.25, 0.2988], ["As", "2e", 0.8339, 0.25, 0.8256]], "relaxed_in": "r²SCAN+rVV10", "starting_structure": "a calculated one from the Alexandria database"}, "values": {"unscreened_plasma_energy_of_free_electrons_eV": 2.59, "least_unscreened_plasma_energy_over_polarisations_eV": 0.83, "polarisation_of_plasmon_and_onset": "in the direction in which the crystal conducts best", "lowest_plasmon_eV": 10.63, "interband_onset_eV": null, "reflectance_percent": {"450 nm": 36, "550 nm": 30, "633 nm": 29, "650 nm": 30}, "permittivity_at_633_nm": {"ε1": 6.6, "ε2": 6.3}, "dip_in_reflectance": {"wavelength_nm": 600, "reflectance_percent": 28}, "interband_ε2": {"0.5 eV": 1.6, "0.75 eV": 3.8, "1 eV": 7.3, "1.25 eV": 7.2, "1.5 eV": 5.7, "2 eV": 6.0, "3 eV": 9.5, "5 eV": 6.9}, "colour_CIELAB": {"L*": 62, "a*": 0, "b*": -7, "C*": 7}, "sunlight_absorbed_by_an_opaque_piece_percent": 65, "daylight_through_a_10_nm_film_percent": 51, "width_of_hyperbolic_range_eV": 0.67, "absorption_of_a_small_sphere_in_water_um2_per_um3": {"400 to 700 nm": 12, "700 to 1350 nm": 8.7}, "mean_interband_ε2_from_800_to_2500_nm": 5.5}, "ground_state": {"method": "r²SCAN+rVV10", "program": "dft", "energy_above_hull_meV_per_atom": 108, "magnetic_order": "none"}, "notes_on_the_results": {"notes": ["The free electrons' plasma energy is 2.59 eV (4.2 along b, 1.2 nearly perpendicular to the bc plane and 0.8 at 7° from c). The plasmon is given for light polarised in the direction in which the crystal conducts best. That polarisation's ε₁ first rises through zero at 1.23 eV, but with an ε₂ of 5.1 that is too damped to count as a plasmon. The lowest zero that is sharp, or has little loss, is the plasmon at 10.63 eV.", "Up to 8 eV, the mean ε₂ of the transitions between bands has local peaks of 8.8 at 1.1 eV and 10 at 2.9 eV. For light polarised in the direction in which the crystal conducts best, the ε₂ of the transitions between bands is already over 1 at 0.3 eV, the lowest energy that is looked at, so no onset is given. A clear window, in which it stays under 1 just above the plasmon, is looked for only where the plasmon lies under 5 eV.", "At 633 nm, by axis, ε is 3.0 + 4.9i along b, 7.7 + 6.8i at 9° from a and 9.1 + 7.1i nearly perpendicular to the ab plane. Depending on the polarisation, the reflectance runs from 24 to 35%, a contrast of 11 points.", "Between 0.5 and 5 eV, a small sphere of it in water absorbs with its most prominent peak at 1.16 eV, where its cross-section for each volume is 11 μm² per μm³ and ε is −1.8 + 5.0i for the polarisation that absorbs most. By 5 eV that cross-section has risen further, to 62. The sphere's plasmon needs ε₁ near −3.5 and a small ε₂.", "From 0.36 eV to 1.03 eV the crystal is hyperbolic: ε₁ is negative for one polarisation and positive for another, and in both larger in size than ε₂. The loss matters least at 0.53 eV, where ε is −50 + 13i along b and 10 + 2.3i at 27° from a. Its lower end is set by the positive ε₁, and just beyond it ε is 3.8 + 4.3i at 22° from c. Its upper end is set by the negative ε₁, and just beyond it ε is −5.3 + 5.3i along b.", "Its free electrons move almost only along one direction. Such a metal often opens a gap by a Peierls distortion, which needs a larger cell or less symmetry than the relaxation allows."]}, "run_times": {"this_property": ["r²SCAN+rVV10 single point with independent-particle optics (10 atoms, 168 k-points, 84-point k-mesh for the optics, 170 bands, k·p interpolation between the k-points): 32 s on 16 vCPUs (AMD EPYC)."]}}